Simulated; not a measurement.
{"formula": "Ca3SeS2", "space_group": "P-3m1", "property": "point defect", "of": {"defect": "interstitial Ca"}, "method": {"name": "HSE06 supercell at one k-point, with the atoms held where r²SCAN left them after a search in PBEsol, and corrected for its size", "program": "VASP 6.6.1, with our DFT code for the band gap and the permittivities, and pydefect 0.10.1 for the correction"}, "notes": ["Charges from +2 to 0 were calculated, in a supercell of 54 atoms whose images lie 12.2 Å apart. There, at one mean-value k-point, away from Γ, VASP relaxed six defect structures with PBEsol, and then, with r²SCAN, the best at each charge that the defect held. A relaxation stops, often at its first step in the second functional, once it is predicted to gain under 4 meV more in the first or 8 meV in the second, and that gain is counted. One that runs out of steps may have up to 50 meV left. The size correction (after Kumagai and Oba) uses a static permittivity of 10.9 to 11.0 by axis.", "Only its likeliest places were calculated, so a lower one may have been missed. Only the nearest neighbours are listed, so longer bonds may be left out.", "The remaining notes are on the crystal's structure and ground state.", "The gap in r²SCAN is typically 20 to 30% too narrow, by our tests."], "caution": "Some of these results are doubtful; see the notes after them.", "structure": {"cell": {"a": 4.083, "c": 10.008}, "sites": [["Ca", "1a", 0, 0, 0], ["Ca", "2d", "1/3", "2/3", 0.3255], ["Se", "1b", 0, 0, 0.5], ["S", "2d", "1/3", "2/3", 0.8372]], "relaxed_in": "r²SCAN", "starting_structure": "a calculated one from the Open Quantum Materials Database"}, "values": {"host_band_gap_eV": 3.11, "stable_charges": [2, 1, 0], "further_charges_may_be_stable": true, "transition_levels": [{"charges": "+2/+1", "above_valence_band_eV": 2.92, "below_conduction_band_eV": 0.19, "kind": "shallow donor"}, {"charges": "+1/0", "above_valence_band_eV": 3.06, "below_conduction_band_eV": 0.05, "kind": "shallow donor"}]}, "ground_state": {"method": "r²SCAN", "program": "our DFT code", "energy_above_hull_meV_per_atom": 7, "magnetic_order": "none"}, "notes_on_the_results": {"notes": ["VASP then ran HSE06 on two of the defect's structures and on the perfect cell, with the atoms held. Those are the states that were stable in r²SCAN or might become so, and the hybrid hasn't tested any other charge. The valence-band top is the perfect cell's highest level, moved by r²SCAN's step from its k-point to the true top, and the gap of 3.1 eV is HSE06's by our DFT code.", "As the Fermi level rises through the gap, the defect's charge goes from +2 to +1, then 0. (+2/+1) is shallow: no deeper state of its electron was found, and a hydrogen-like model with a calculated band mass of 0.42 free-electron masses binds it by roughly 0.19 eV. (+1/0) is shallow: no deeper state of its electron was found, and a hydrogen-like model with a calculated band mass of 0.42 free-electron masses binds it by roughly 0.047 eV. No negative state was found to be stable in the gap.", "Counting from the valence-band top, the study from r²SCAN's energies, in the same gap, has (+2/+1) shallow, about 0.19 eV from the conduction-band bottom by a hydrogen-like model; (+1/0) shallow, about 0.047 eV from the conduction-band bottom by a hydrogen-like model.", "At a charge of +2, it has 1 S at 2.55 Å, 3 Se at 2.62 Å and 4 Ca at 2.93 to 2.99 Å.", "In HSE06 some of the charge is in a band at a charge of +1, so that state is left out.", "No run was made at a negative charge, since the search stops where PBEsol shows no level of the defect's own for more electrons, so such a state isn't ruled out.", "These further numbers aren't settled. A state at a charge of +1 isn't counted, since some of the charge is in a band. If it is counted, then by HSE06's own states, at +2 and +1, (+2/+1) lies 0.36 eV below the conduction-band bottom. The energy of so spread an electron depends on the cell. At its one k-point, the perfect crystal's lowest empty level lies 0.33 eV above the conduction-band bottom, and the electron gains up to 0.10 eV by exchange with itself.", "A shallow level's depth isn't the hybrid's own, since the model takes its mass and permittivity from the study in r²SCAN. HSE06 often makes so wide a gap too narrow, by a few tenths of an eV or, in the widest, by over 2 eV, so levels may lie further from one edge or both than is given, and one just inside the true gap may be missed."], "on_the_method": {"known_error": "This sort of defect wasn't checked systematically, but donors' levels deeper than 0.1 eV were 0.3 eV from measured ones on average, and anion vacancies' 0.5 eV."}}, "run_times": {"this_property": ["Our DFT code, r²SCAN single point (6 atoms, 72 k-points): 5 s on 4 vCPUs (Intel Xeon).", "Our DFT code, HSE06 single point (6 atoms, 72 k-points): 17 s on 16 vCPUs (AMD EPYC).", "Our DFT code, r²SCAN single point with band energies (6 atoms, 144 k-points, bands at 4 k-points): 5 s on 4 vCPUs (Intel Xeon).", "Our DFT code, r²SCAN DFPT Γ-point phonons, permittivity and Born charges with their ground state (6 atoms, 72 k-points, further k-points of its own for the field's response): 41 s on 4 vCPUs (Intel Xeon).", "pydefect, finite-size charge corrections, 7 runs: 2 to 3 s each on 4 vCPUs, summing to 16 s.", "Its runs, timed or not, include those on the perfect crystal, and the semilocal search for the defect's structures."]}}